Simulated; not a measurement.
{"formula": "NSe2", "space_group": "P1", "property": "Bader charges", "method": {"name": "r²SCAN+rVV10, with Bader's analysis of the density", "program": "our DFT code", "known_error": "In our tests on over 100 crystals, our DFT code's and VASP's mean charges of an element differed by 0.01 e in the median, and by about 0.3 e at most, in perchlorates, where our DFT code's match a calculation with all the electrons."}, "notes": ["A Bader charge is not an oxidation state: in a salt it's usually smaller, and in an alloy it also counts how the atoms share the space.", "Our own script averages the atoms' charges, and gives any maximum of the density on a bond between two like atoms of a non-metal or metalloid to those atoms.", "The remaining notes are on the crystal's structure and ground state.", "The gap in r²SCAN+rVV10 is typically 20 to 30% too narrow, by our tests."], "caution": "The crystal's structure or ground state is in some doubt; see the notes after the results.", "values": {"mean_charges_e": {"N": -0.02, "Se": 0.01}, "mean_basin_volumes_Å3": {"N": 18.8, "Se": 32.4}}, "structure": {"cell": {"a": 4.513, "b": 5.789, "c": 7.069, "alpha": 68.32, "beta": 78.97, "gamma": 90.04}, "sites": [["N", "1a", 0, 0, 0], ["N", "1a", 0.2155, 0.1086, 0.9667], ["Se", "1a", 0.3373, 0.0648, 0.4414], ["Se", "1a", 0.5075, 0.734, 0.6882], ["Se", "1a", 0.6919, 0.4179, 0.2838], ["Se", "1a", 0.8654, 0.5264, 0.5298]], "relaxed_in": "r²SCAN+rVV10", "starting_structure": "a calculated one from the Open Quantum Materials Database"}, "ground_state": {"method": "r²SCAN+rVV10", "program": "our DFT code", "energy_above_hull_meV_per_atom": 62, "magnetic_order": "none"}, "notes_on_the_results": {"notes": ["The remaining notes are on the crystal's structure and ground state.", "The crystal's relaxation moved far from the starting structure."]}, "run_times": {"this_property": ["Our DFT code, r²SCAN+rVV10 single point with Bader charges (6 atoms, 240 k-points): 14 s on 16 vCPUs (AMD EPYC)."]}}